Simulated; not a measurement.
{"formula": "RbPb2BiO4", "space_group": "C2", "property": "orbital make-up of the electronic states", "method": {"name": "r²SCAN, with Löwdin's projections of the states", "program": "our DFT code", "known_error": "In our tests on 61 crystals, our DFT code and VASP agreed within 0.05 eV on a centre and 1 point on a share nine times in ten, but another choice of orbitals often changes a share by 10 to 60% of itself, and typically moves a centre by 0.1 eV, or by 0.3 for an early metal's d and 0.7 for a metal's p."}, "notes": ["Our DFT code projects the states on free atoms' orbitals, made orthogonal by Löwdin's method, and our own script averages over energy, so counts and shares are approximate.", "A shell's centre is the mean energy of the middle 80% of its filled states, over all its element's atoms, and its marks are the means around their 10% and 90% points. Its count includes its share of the bonds, so a formally empty shell has one too.", "What a shell has below the lowest energy that is counted, as in the 2s bands of N, O and F, is left out, so its count can be short.", "Energies are from the valence-band top, and states are counted down to −12 eV, or −17 for Rb 4p, Pb 6s and Bi 6s. A shell may have gaps between its marks, so its centre is a mean and needn't be a level. Weight in a distant band can pull a mark far out, and the centre too.", "The shares of the highest filled and the lowest empty state are means over any states that are degenerate with them. Those within 0.3 eV can differ, since a flatter band nearby can outweigh that state.", "The rest of the states lies in shells that aren't named, such as most elements' outer s, or in no orbital, as between the atoms. Most metals' empty p shells aren't projected on, so their neighbours' counts and shares take in part of that weight.", "These states are calculated without spin–orbit coupling, which would split Bi 6p, Pb 6p and Rb 4p."], "values": {"filled_shells": {"Rb 4p": {"electrons_per_atom": 5.9, "centre_eV": -10.05, "lower_mark_eV": -10.3, "upper_mark_eV": -9.8}, "Pb 6s": {"electrons_per_atom": 1.7, "centre_eV": -5.83, "lower_mark_eV": -7.5, "upper_mark_eV": -0.6}, "Pb 6p": {"electrons_per_atom": 1.2, "centre_eV": -2.22, "lower_mark_eV": -4.6, "upper_mark_eV": -0.4}, "Bi 6s": {"electrons_per_atom": 1.6, "centre_eV": -8.6, "lower_mark_eV": -9.7, "upper_mark_eV": -2.1}, "Bi 6p": {"electrons_per_atom": 1.6, "centre_eV": -3.15, "lower_mark_eV": -4.8, "upper_mark_eV": -1.1}, "O 2p": {"electrons_per_atom": 5.0, "centre_eV": -2.02, "lower_mark_eV": -5.0, "upper_mark_eV": -0.6}}, "shares_within_0.3_eV_of_the_valence_band_top_percent": {"O 2p": 65, "Pb 6s": 16, "Pb 6p": 15, "Bi 6p": 1, "Bi 6s": 1, "the rest": 3}, "shares_within_0.3_eV_of_the_conduction_band_bottom_percent": {"Pb 6p": 55, "O 2p": 16, "Bi 6p": 13, "Pb 6s": 1, "the rest": 15}, "shares_of_the_highest_filled_state_percent": {"O 2p": 64, "Pb 6s": 18, "Pb 6p": 14, "Bi 6p": 1, "the rest": 3}, "shares_of_the_lowest_empty_state_percent": {"Pb 6p": 54, "O 2p": 17, "Bi 6p": 12, "Bi 6s": 1, "the rest": 17}}, "structure": {"cell": {"a": 9.943, "b": 12.243, "c": 7.415, "beta": 131.96}, "sites": [["Rb", "4c", 0.0143, 0, 0.2593], ["Pb", "4c", 0.0133, 0.5491, 0.7569], ["Pb", "4c", 0.2413, 0.2585, 0.2913], ["Bi", "4c", 0.2331, 0.2494, 0.7507], ["O", "4c", 0.0523, 0.2287, 0.3678], ["O", "4c", 0.0616, 0.7345, 0.3019], ["O", "4c", 0.2178, 0.587, 0.1691], ["O", "4c", 0.2321, 0.5899, 0.7489]], "relaxed_in": "r²SCAN", "starting_structure": "a calculated one from the Alexandria database"}, "ground_state": {"method": "r²SCAN", "program": "our DFT code", "energy_above_hull_meV_per_atom": 33, "magnetic_order": "none"}, "notes_on_the_results": {"notes": ["The highest energy at which Rb 4p holds most of the states is −9.73 eV, and the next band begins 0.15 eV above that.", "The remaining notes are on the crystal's structure and ground state.", "Without spin–orbit coupling, a wide gap in r²SCAN of an oxide of Bi is typically within about 10% of the measured edge of absorption."]}, "run_times": {"this_property": ["Our DFT code, r²SCAN single point with density of states (16 atoms, 4×4×4 k-mesh, 9×9×9 k-mesh for the density of states): 81 s on 16 vCPUs (Intel Xeon)."]}}